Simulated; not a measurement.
{"material": "amorphous Hf₇₈Si₂₂ oxynitride with 50% N", "nominal_atomic_percent": {"Hf": 30.0, "N": 30.77, "O": 30.77, "Si": 8.46}, "how_its_cells_were_made": "The learned potential PET-MAD-S 1.6 cooled 6 melts of about 102 atoms (starting temperature 4100 to 4500 K) at 91 to 99 K/ps, with its pressure corrected to DFT's, to 45% of their starting temperature, and then to 300 K in a few ps. VASP, in r²SCAN+rVV10 without spin, then relaxed each glass's atoms and volume at 0 K. Springs kept the hot anions from pairing. So fast a quench leaves more disorder than a real glass has, and the composition may really crystallise or unmix.", "cell": "Number 5 of 6. One cell's values scatter about the glass's.", "atoms_in_the_cell": {"Hf": 31, "N": 32, "O": 32, "Si": 9}, "structure": {"method": "A learned potential's quench, last relaxed in r²SCAN+rVV10 by our DFT code.", "cubic_cell_side_angstrom": 10.807, "positions_angstrom": {"Hf": [[8.1, 7.96, 9.47], [7.47, 1.15, 5.22], [1.85, 7.79, 5.45], [1.81, 10.58, 6.83], [9.16, 4.23, 5.03], [9.44, 7.14, 4.01], [1.5, 7.15, 9.1], [4.48, 5.63, 5.6], [9.51, 9.8, 6.35], [0.37, 4.63, 10.54], [6.33, 0.41, 8.26], [10.43, 3.52, 2.4], [8.02, 5.66, 1.42], [0.04, 9.39, 1.23], [10.01, 2.22, 7.45], [6.27, 8.3, 3.18], [4.93, 6.0, 10.61], [8.12, 10.75, 0.45], [1.27, 4.96, 6.04], [2.05, 1.27, 2.06], [3.2, 10.59, 10.24], [4.87, 2.72, 10.78], [5.45, 0.33, 2.37], [4.62, 8.3, 8.21], [7.27, 7.3, 6.47], [2.67, 3.52, 8.57], [2.64, 4.52, 3.14], [7.91, 3.08, 10.48], [6.4, 4.41, 8.18], [4.74, 9.94, 5.46], [4.41, 2.53, 5.25]], "N": [[4.31, 9.48, 3.28], [0.52, 2.87, 9.1], [1.12, 5.21, 1.76], [10.2, 4.41, 6.83], [10.45, 6.01, 9.16], [0.55, 3.9, 4.35], [9.13, 0.15, 4.77], [9.33, 4.18, 0.71], [6.35, 2.25, 9.18], [4.17, 4.35, 1.27], [4.51, 10.29, 8.76], [1.02, 0.29, 10.54], [1.67, 9.28, 8.76], [6.88, 1.75, 1.14], [0.35, 1.49, 3.35], [8.7, 2.36, 3.31], [3.4, 8.73, 6.41], [4.62, 4.46, 3.94], [0.8, 1.73, 6.21], [3.98, 1.09, 1.1], [2.62, 5.96, 4.7], [6.88, 4.25, 2.52], [0.66, 9.44, 5.73], [6.65, 4.76, 10.53], [9.44, 10.58, 2.01], [9.76, 9.41, 10.2], [5.95, 1.87, 3.76], [2.71, 2.45, 3.81], [1.77, 10.05, 2.16], [0.9, 2.69, 0.95], [3.02, 3.88, 6.57], [7.87, 6.01, 8.02]], "O": [[6.68, 9.75, 1.58], [8.61, 3.69, 8.63], [2.11, 5.11, 9.64], [7.91, 7.35, 2.69], [5.68, 0.98, 6.32], [4.53, 4.36, 9.22], [8.72, 8.4, 7.59], [6.11, 9.06, 6.93], [5.57, 6.47, 1.87], [8.19, 0.49, 7.19], [0.02, 7.74, 2.57], [3.36, 0.62, 5.68], [5.71, 7.22, 4.81], [3.77, 9.08, 0.64], [6.05, 7.53, 9.68], [1.08, 7.57, 0.33], [8.45, 8.43, 5.13], [3.53, 7.11, 9.45], [9.39, 5.23, 3.11], [8.65, 7.1, 0.27], [7.27, 9.97, 9.6], [3.38, 1.94, 9.53], [1.71, 6.68, 7.16], [6.49, 10.07, 4.28], [8.14, 5.89, 5.24], [8.35, 2.77, 6.08], [0.09, 6.6, 5.21], [9.39, 1.52, 10.4], [5.42, 6.36, 7.31], [2.63, 7.46, 2.43], [5.65, 3.87, 6.36], [10.66, 0.15, 7.98]], "Si": [[1.22, 6.87, 1.79], [9.37, 5.2, 8.15], [9.62, 0.8, 3.34], [5.32, 4.85, 2.45], [3.12, 9.04, 2.14], [0.26, 10.08, 9.34], [1.15, 2.27, 4.64], [7.1, 2.62, 2.68], [0.26, 1.82, 10.44]]}}, "density": {"method": "The volume that VASP's r²SCAN+rVV10 gave after the learned potential's quench.", "known_error": "It was 4% from the measured density (root mean square) in 45 oxide glasses and dense films.", "g_per_cm3": 8.88}, "thermal_conductivity": {"method": "Calculated by the harmonic theory of Allen and Feldman, in r²SCAN+rVV10 without spin, by our plane-wave PAW DFT code. That relaxed the cell's atoms again at its volume, to 0.003 eV/Å, and found its force constants by perturbation theory, at 500 eV and Γ. They were interpolated to 4×4×4 wavevectors, with the long-ranged forces of the Born charges. A mode's diffusivity sums its couplings to the others by the heat flux, and we gave that sum's delta function a Gaussian's standard deviation of 1.2 meV, which is four spacings of the lower half of the modes. The modes have Bose–Einstein statistics, and the structure is frozen at every temperature. Anharmonicity, the long free paths of sound waves, any electrons' heat and a film's interfaces are left out.", "known_error": "It usually reads low, and it failed its check on films. For about 55 bulk oxide glasses at room temperature, it gave a median 0.8 of the measured value, and 0.65 to 1.1 for eight in ten. About a quarter of those were measured as diffusivities, which we multiplied by our own heat capacities. For 19 oxide and nitride films the median was 0.8 too, but that range was 0.5 to 1.6, and it predicted the changes between one laboratory's films no better than assuming none. In–Zn and In–Ga–Zn oxides read 0.45 to 0.75, and no oxide of Hf or Zr could be checked. Other temperatures are nearly unchecked, and the cold values can be much lower still, as Si₃N₄'s was at 100 K.", "at_300_k_w_per_m_k": 0.784, "along_x_y_and_z_at_300_k_w_per_m_k": [0.83, 0.768, 0.753], "by_temperature_w_per_m_k": {"100 K": 0.379, "150 K": 0.522, "200 K": 0.635, "250 K": 0.721, "300 K": 0.784, "400 K": 0.866, "500 K": 0.913, "600 K": 0.942}}, "dielectric_response": {"method": "Perturbation theory in r²SCAN+rVV10 by our DFT code, on a shifted 2×2×2 mesh, with the ions' part from the harmonic modes at Γ. One soft mode can dominate that part in a cell.", "known_error": "These weren't themselves checked against measurements. In 356 oxide cells both constants were a median 2% above those of a method in VASP, whose static constant erred by about 25% against measured oxides. That one was 1.6 to 1.8 times too high for five of nine films with much La or Zr, and only 0.4 to 0.6 of the four highest measured constants, those of Nb₂O₅, SrTa₂O₆, LaLuO₃ and a bismuth borate.", "electronic_dielectric_constant": 5.51, "static_dielectric_constant": 23.2, "mean_born_charges_e": {"Hf": 4.95, "N": -3.06, "O": -2.66, "Si": 3.29}}, "run_times": ["r²SCAN+rVV10 relaxation, perturbation theory with a field and Allen–Feldman sums in our DFT code (104 atoms): 986 s on 16 vCPUs (AMD EPYC)."]}